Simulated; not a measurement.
{"formula": "NaP15", "space_group": "P-1", "property": "point defect", "of": {"defect": "Si on P's site", "site": ["P", "2i", 0.3382, 0.6885, 0.9326]}, "method": {"name": "HSE06 supercell at one k-point, with the atoms held where r²SCAN+rVV10 left them after a search in PBEsol, and corrected for its size", "program": "VASP 6.6.1, with our DFT code for the band gap and the permittivities, and pydefect 0.10.1 for the correction"}, "notes": ["Only the nearest neighbours are listed, so longer bonds may be left out.", "The remaining notes are on the crystal's structure and ground state.", "The gap in r²SCAN+rVV10 is typically 20 to 30% too narrow, by our tests."], "values": {"host_band_gap_eV": 2.04, "stable_charges": [1, 0, -1], "transition_levels": [{"charges": "+1/0", "above_valence_band_eV": 0.57, "below_conduction_band_eV": 1.47}, {"charges": "0/-1", "above_valence_band_eV": 0.94, "below_conduction_band_eV": 1.1}]}, "structure": {"cell": {"a": 6.965, "b": 9.101, "c": 11.546, "alpha": 92.58, "beta": 100.03, "gamma": 106.96}, "sites": [["Na", "2i", 0.2109, 0.2113, 0.4985], ["P", "2i", 0.0122, 0.3392, 0.9037], ["P", "2i", 0.0221, 0.4446, 0.3361], ["P", "2i", 0.0193, 0.9013, 0.1614], ["P", "2i", 0.1073, 0.9133, 0.3515], ["P", "2i", 0.1054, 0.758, 0.7959], ["P", "2i", 0.2147, 0.5945, 0.2312], ["P", "2i", 0.2582, 0.4796, 0.6703], ["P", "2i", 0.2859, 0.8635, 0.6662], ["P", "2i", 0.3074, 0.9883, 0.0942], ["P", "2i", 0.3119, 0.4533, 0.8631], ["P", "2i", 0.3382, 0.6885, 0.9326], ["P", "2i", 0.3487, 0.8082, 0.3556], ["P", "2i", 0.3765, 0.2377, 0.1354], ["P", "2i", 0.4656, 0.0804, 0.7726], ["P", "2i", 0.4937, 0.7152, 0.6716]], "relaxed_in": "r²SCAN+rVV10", "starting_structure": "a calculated one from the Materials Project"}, "ground_state": {"method": "r²SCAN+rVV10", "program": "our DFT code", "energy_above_hull_meV_per_atom": 0, "magnetic_order": "none"}, "notes_on_the_results": {"notes": ["Charges from +1 to −1 were calculated, in a supercell of 64 atoms whose images lie 9.7 Å apart. There, at one mean-value k-point, away from Γ, VASP relaxed eleven defect structures with PBEsol, and then, with r²SCAN+rVV10, the best at each charge that the defect held. A relaxation stops, often at its first step in the second functional, once it is predicted to gain under 4 meV more in the first or 8 meV in the second, and that gain is counted. One that runs out of steps may have up to 50 meV left. The size correction (after Kumagai and Oba) uses a static permittivity of 7.7 to 11.4 by axis. Of three sites it is on the one that is lowest at a charge of −1, by 0.17 and 0.35 eV in PBEsol. Its other charges were started only there, and on another site its levels may differ. Of the 15 sites that P has, only three were calculated.", "VASP then ran HSE06 on three of the defect's structures and on the perfect cell, with the atoms held. Those are the states that were stable in r²SCAN or might become so, and the hybrid hasn't tested any other charge. The valence-band top is the perfect cell's highest level, moved by r²SCAN's step from its k-point to the true top, and the gap of 2.0 eV is HSE06's by our DFT code.", "As the Fermi level rises through the gap, the defect's charge goes from +1 to 0, then −1. (+1/0) lies 0.57 eV above the valence-band top and 1.47 eV below the conduction-band bottom. (0/−1) lies 0.94 eV above the valence-band top and 1.10 eV below the conduction-band bottom.", "Counting from the valence-band top, the study from r²SCAN+rVV10's energies, in the same gap, has (+1/0) at 0.52 eV; (0/−1) at 0.93 eV. Not all of that study's levels are settled.", "At a charge of −1, it has 3 P at 2.30 to 2.37 Å, where P had 3 P at 2.20 to 2.31 Å, and lies 0.4 Å off the site. At a charge of 0, with one unpaired electron and 30% of the atoms' spin on one Si, it has 5 P at 2.30 to 2.79 Å, where P had 3 P at 2.20 to 2.31 Å, and lies 0.4 Å off the site. At a charge of +1, it has 5 P at 2.31 to 2.74 Å, where P had 3 P at 2.20 to 2.31 Å, and lies 0.5 Å off the site."], "on_the_method": {"known_error": "Only two deep acceptors' levels were checked, which were 0.06 and 0.13 eV deeper than measured."}}, "run_times": {"this_property": ["Our DFT code, r²SCAN single point, 2 runs (32 atoms): 8 s (18 k-points) and 24 s (72 k-points) on 16 vCPUs (AMD EPYC).", "Our DFT code, r²SCAN single point with band energies, 3 runs (32 atoms, 18 k-points): from 15 s (bands at 30 k-points) to 31 s (bands at 96 k-points) on 16 vCPUs (AMD EPYC), summing to 71 s.", "Our DFT code, HSE06 single point with band energies (32 atoms, 18 k-points, bands at 5 k-points): 4.5 min on 32 vCPUs (Intel Xeon).", "Our DFT code, r²SCAN single point with band energies (32 atoms, 30 k-points, bands at 4 k-points): 16 s on 16 vCPUs (Intel Xeon).", "Our DFT code, r²SCAN DFPT Γ-point phonons, permittivity and Born charges with their ground state (32 atoms, 24 k-points, further k-points of its own for the field's response): 4.3 min on 16 vCPUs (Intel Xeon).", "pydefect, finite-size charge corrections, 12 runs: 2 to 3 s each on 4 vCPUs (AMD EPYC), summing to 29 s.", "Its runs, timed or not, include those on the perfect crystal, and the semilocal search for the defect's structures."]}}